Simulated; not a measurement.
{"formula": "TmRh4Ge2", "space_group": "Pnma", "property": "electric field gradients and quadrupole couplings", "method": {"name": "r²SCAN", "program": "our DFT code", "known_error": "In our tests on 74 crystals, 83 quadrupole couplings of various elements lay typically 10% from the measured ones, and within 25% four times in five, though small ones can be far off."}, "notes": ["The gradients are for atoms at rest. Vzz is the tensor's principal value of largest size. A coupling is the size of eQVzz/h, for the isotope's tabulated quadrupole moment Q (Stone, IAEA, INDC(NDS)-0833, 2021). A site's number counts its element's sites in the structure's order.", "In our tests on five metals of lanthanides with 4f in the core, each relaxed in both codes, our DFT code's and VASP's gradients at atoms other than the lanthanide and Pt differed by up to a quarter, and small ones and their asymmetries by more.", "Any hyperfine field from the 4f moments of Tm is left out.", "The remaining notes are on the crystal's structure and ground state.", "Tm is calculated as trivalent, with its 4f electrons held in the core, so their moment and levels are left out. Its PAW file is pslibrary's, regenerated with an added f projector that was set by agreement with VASP."], "caution": "Some of these results are doubtful; see the notes after them.", "structure": {"cell": {"a": 11.329, "b": 4.157, "c": 9.093}, "sites": [["Tm", "4c", 0.1739, 0.25, 0.1488], ["Rh", "4c", 0.0012, 0.25, 0.8844], ["Rh", "4c", 0.1554, 0.25, 0.4952], ["Rh", "4c", 0.2316, 0.25, 0.8078], ["Rh", "4c", 0.4378, 0.25, 0.1713], ["Ge", "4c", 0.3613, 0.25, 0.4146], ["Ge", "4c", 0.4411, 0.25, 0.8811]], "relaxed_in": "r²SCAN", "starting_structure": "a calculated one from the Materials Project"}, "values": {"sites": {"Tm": {"Vzz_1e21_V_per_m2": null}, "Rh1": {"Vzz_1e21_V_per_m2": 2.84, "asymmetry": 0.59}, "Rh2": {"Vzz_1e21_V_per_m2": -4.76, "asymmetry": 0.58}, "Rh3": {"Vzz_1e21_V_per_m2": -2.45, "asymmetry": 0.45}, "Rh4": {"Vzz_1e21_V_per_m2": 2.2, "asymmetry": 0.03}, "Ge1": {"Vzz_1e21_V_per_m2": 5.33, "asymmetry": 0.55, "Vzz_axis": "along b", "isotope": "73Ge", "quadrupole_coupling_size_MHz": 25.3, "highest_NQR_line_MHz": 4.11}, "Ge2": {"Vzz_1e21_V_per_m2": -3.7, "asymmetry": 0.96, "Vzz_axis": "at 39° to its shortest bond (to Rh)", "isotope": "73Ge", "quadrupole_coupling_size_MHz": 17.6, "highest_NQR_line_MHz": 2.7}}}, "ground_state": {"method": "r²SCAN", "program": "our DFT code", "energy_above_hull_meV_per_atom": 0, "magnetic_order_without_4f_moments": "none"}, "notes_on_the_results": {"notes": ["In 10²¹ V/m², Vzz comes out as +7.33 (asymmetry 0.47) at Tm. That isn't given as a value, since the 4f electrons are frozen as a round shell, which leaves out their own gradient.", "By Löwdin's projections, Ge1's p orbital along the axis of Vzz holds 0.91 electrons, and the two across it 0.97 each on average; Ge2's p orbital along the axis of Vzz holds 1.00 electrons, and the two across it 0.93 each on average. These counts move charge from anions to cations, so they compare only between sites with like neighbours, and to about 0.03 electron. In our tests an imbalance of under 0.2 electron followed the gradient poorly.", "At Rh1, Rh2, Rh3 and Rh4, a coarser mesh of k-points may change the gradient by up to a quarter, or by 0.04 × 10²¹ V/m² where it is small.", "Where the asymmetry is near 1, Vzz's sign and axis say little."]}, "run_times": {"this_property": ["Our DFT code, r²SCAN single point with electric field gradients, 2 runs (28 atoms): 22 s (120 k-points) and 75 s (264 k-points) on 16 vCPUs.", "Our DFT code, r²SCAN single point (28 atoms, 216 k-points): 1.7 min on 16 vCPUs (Intel Xeon).", "Together these used 53 vCPU-minutes."]}}